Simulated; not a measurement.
{"title": "The binding of Al–B pairs in Ru", "host": {"structure": "hexagonal close-packed", "space_group": "P6_3/mmc (194)", "sites_in_the_supercell": 96, "its_shortest_side_Å": 10.8}, "method": "Plane-wave PAW DFT in VASP 6.6.1, at 0 K and with no zero-point energy, in one periodic supercell of the ideal crystal. The learned potential PET-MAD proposed starts, and r²SCAN relaxed them. PBEsol and RPBE are single points on those structures, scaled to each one's own volume, and might themselves prefer others. All three share r²SCAN's corrections for a denser k-mesh and for elastic images. Relaxations were at a fixed lattice, at 420 eV on a 3×3×2 shifted mesh. The pairs' began shaken, and any symmetry that they nearly ended with was then made exact. The guests' values are from final single points at 500 eV, on a 4×4×4 shifted mesh, with Gaussian smearing of 0.2 eV extrapolated to none. The denser mesh is 6×6×6 shifted, with r²SCAN's density held, so VASP warns of its stress and forces, which aren't used. The ratios of the host's axes are r²SCAN's in our DFT code, another code. The potential relaxed 35 placings of the pair, and r²SCAN 4 of those: the nearest few, and the potential's lowest. So a lower form, or a bound one further apart, can have been missed. Sites are compared without the correction for images, with a replaced atom going to the bulk. No run with a guest had spin.", "definitions": "A binding energy is the total energy of the two lone guests' cells, less that of the pair's cell and the perfect one, so it's positive where they attract. It's corrected for each cell's elastic energy with its periodic images, by point dipoles in an anisotropic continuum, from r²SCAN's stresses and stiffness in all three methods. Each guest is on the site that r²SCAN found lowest for it alone, of those listed as tried, and may shift in a pair. Only the lowest place of each sort is given, and another, such as a second kind of void, can lie within 0.03 eV. The host lacks only the atoms that the guests replace. No further vacancy, antisite or third guest takes part, and nothing precipitates, though any of those may lie far lower. Spins are collinear, with no spin–orbit coupling. A relaxation volume is that by which the free crystal would swell, and a moment is that in the atom's own sphere. A guest's neighbours are the host's atoms up to 0.35 Å beyond its nearest. A lone guest's offset of under 0.1 Å from its site may only be left from a shaken start.", "lab_check": "Pairs of a substitutional and an interstitial guest missed our mark against measurements. For O with Ti, V and Ta in Nb, r²SCAN binds too weakly by 0.19, 0.14 and 0.24 eV (27, 25 and 80%), so its mean error is 37% of their mean binding, where the mark was 30%. The signs and the order are right. Those measurements (Lauf and Altstetter, Acta Metall. 27, 1979) rest on a model of trapping in alloys of a few per cent. No other host, and no interstitial but O, was checked.", "known_errors": "The cell's size is probably the largest error. Going from 108 to 256 atoms moved r²SCAN's binding energy of the closest pair by 0.004 eV (2%) for Al–Al in Cu and 0.005 (10%) for Cu–Cu in Al, but by 0.08 (48%) for Ti–O in Al, whose greatest fell by 0.06 (60%). So one of under about 0.1 eV may be the cell's, even where the methods agree. Relaxing at the coarser settings can leave 0.02 eV, which is 20% of a weak binding of 0.1 eV. In five cases, denser meshes moved r²SCAN's by up to 0.024 eV (at most 14% of a case's largest), and the other two methods', with the shared correction, by up to 0.04 (at most 42%). In two, a higher cutoff with harder datasets moved them by up to 0.008 eV (5%). Those tests moved a lone guest's relaxation volume by up to 1.3 Å³ (20%). A harder search with the same potential, from another seed, found no lower pair in 6 of 6 cases. All these tests were in Al or Cu, but for one of the self-consistent mesh in Mo. Halving the smearing moves a binding energy by 0.005 eV on average (5% of a weak one), and by up to 0.025. No second code has repeated these values.", "host's_volume_per_atom_Å³": {"r²SCAN": 13.56, "PBEsol": 13.33, "RPBE": 13.97}, "lone_guests_in_r²SCAN": {"Al": {"site": "in place of Ru", "neighbours_Å": "6 Ru at 2.67, 6 Ru at 2.73", "off_its_site_Å": 0.0, "Bader_charge": 2.0, "relaxation_volume_Å³": 0.6, "principal_elastic_dipoles_eV": [0.2, 0.2, 3.9]}, "B": {"site": "between the sites", "other_sites_tried_eV_above_it": {"off-centre in a vacancy of Ru": 1.06}, "neighbours_Å": "6 Ru at 2.02", "Bader_charge": -0.05, "relaxation_volume_Å³": 8.7, "principal_elastic_dipoles_eV": [17.8, 17.8, 19.6]}}, "pairs": [{"distance_Å": 2.1, "binding_energy_eV": {"r²SCAN": -0.046, "PBEsol": -0.047, "RPBE": -0.073}, "of_which_the_corrections_eV": {"for_images": -0.001, "to_the_densest_mesh": -0.031}, "r²SCAN": {"shared_neighbours": 2, "change_in_relaxation_volume_Å³": -0.6, "host's_largest_move_Å": 0.13, "Al": {"neighbours_Å": "1 Ru at 2.53, 2 Ru at 2.60, 2 Ru at 2.65, 1 Ru at 2.67, 2 Ru at 2.75, 2 Ru at 2.85", "off_its_site_Å": 0.2, "Bader_charge": 2.08}, "B": {"neighbours_Å": "5 Ru at 2.01", "Bader_charge": -0.4}}}, {"distance_Å": 3.31, "binding_energy_eV": {"r²SCAN": 0.137, "PBEsol": 0.131, "RPBE": 0.12}, "of_which_the_corrections_eV": {"for_images": 0.002, "to_the_densest_mesh": -0.028}, "r²SCAN": {"shared_neighbours": 3, "change_in_relaxation_volume_Å³": -0.2, "host's_largest_move_Å": 0.13, "Al": {"neighbours_Å": "3 Ru at 2.65, 3 Ru at 2.68, 2 Ru at 2.71, 2 Ru at 2.73, 2 Ru at 2.74", "off_its_site_Å": 0.02, "Bader_charge": 2.0}, "B": {"neighbours_Å": "3 Ru at 2.01, 3 Ru at 2.02", "Bader_charge": -0.04}}}, {"distance_Å": 3.56, "binding_energy_eV": {"r²SCAN": 0.09, "PBEsol": 0.082, "RPBE": 0.077}, "of_which_the_corrections_eV": {"for_images": 0.004, "to_the_densest_mesh": -0.017}, "r²SCAN": {"shared_neighbours": 2, "change_in_relaxation_volume_Å³": -0.1, "host's_largest_move_Å": 0.13, "Al": {"neighbours_Å": "2 Ru at 2.65, 3 Ru at 2.66, 1 Ru at 2.67, 2 Ru at 2.73, 2 Ru at 2.74, 2 Ru at 2.75", "off_its_site_Å": 0.01, "Bader_charge": 2.0}, "B": {"neighbours_Å": "2 Ru at 2.00, 4 Ru at 2.02", "Bader_charge": -0.04}}}, {"distance_Å": 4.51, "binding_energy_eV": {"r²SCAN": 0.093, "PBEsol": 0.079, "RPBE": 0.075}, "of_which_the_corrections_eV": {"for_images": 0.002, "to_the_densest_mesh": -0.027}, "r²SCAN": {"shared_neighbours": 1, "change_in_relaxation_volume_Å³": -0.3, "host's_largest_move_Å": 0.14, "Al": {"neighbours_Å": "1 Ru at 2.58, 2 Ru at 2.62, 1 Ru at 2.65, 2 Ru at 2.69, 2 Ru at 2.70, 2 Ru at 2.73, 2 Ru at 2.76", "off_its_site_Å": 0.07, "Bader_charge": 2.02}, "B": {"neighbours_Å": "1 Ru at 1.99, 2 Ru at 2.01, 2 Ru at 2.03, 1 Ru at 2.04", "Bader_charge": -0.02}}}], "greatest_binding_energy_of_these_eV": {"r²SCAN": 0.137, "PBEsol": 0.131, "RPBE": 0.12}, "the_methods'_agreement": {"the_closest_form": "repels in r²SCAN, PBEsol and RPBE", "each_method's_lowest_form": "attracts in r²SCAN, PBEsol and RPBE", "methods_that_prefer_another_form_than_r²SCAN's_by_over_0.02_eV": "none"}, "pairing_constant": {"about": "The number of pairs over the product of the lone guests' numbers, all three counted per host atom, in a dilute solution at equilibrium. It's summed over the listed forms that bind, each by its number of orientations, and has no vibrational or magnetic entropy, so it's good only to an order of magnitude at best. It's less sure where a lone guest rattles on its site, as F does in Cu, whose 24 orientations could as well count as one. The guests may not move fast enough to reach it.", "log10_at_100_°C": {"r²SCAN": 2.8, "PBEsol": 2.7, "RPBE": 2.6}, "log10_at_400_°C": {"r²SCAN": 2.1, "PBEsol": 2.0, "RPBE": 2.0}}, "atoms_near_r²SCAN's_lowest_pair_Å": "Al 0.00 0.00 0.00; B 0.00 3.13 1.07; Ru -1.46 2.31 -0.05; Ru 0.00 1.47 2.21; Ru 1.46 2.31 -0.05; Ru 0.00 4.81 -0.05; Ru -1.45 3.97 2.21; Ru 1.45 3.97 2.21; Ru 1.36 -0.77 -2.15; Ru -1.36 -0.77 -2.15; Ru 0.00 1.57 -2.17; Ru 1.36 -0.77 2.18; Ru -1.36 -0.77 2.18; Ru 1.36 -2.35 0.01; Ru -1.36 -2.35 0.01; Ru 2.74 0.02 0.01; Ru -2.74 0.02 0.01; Ru 2.73 1.56 2.16; Ru -2.73 1.56 2.16; Ru 0.00 6.29 2.16; Ru -2.73 4.72 0.00; Ru 2.73 4.72 0.00", "doubts": ["Some of these results are doubtful; see the notes after them."], "notes_on_the_results": {"doubts": ["r²SCAN's binding energy is still +0.09 eV in the farthest form, so further shells, and the guests' periodic images, may matter too.", "At 2.10 Å, the correction to the densest mesh is over half the size of r²SCAN's binding energy, and a denser one could change it again. The methods share that correction, so their agreement doesn't test it."]}, "run_times": ["a reference's energy against its size, by r²SCAN in VASP (2 atoms): 155 s on 32 vCPUs (AMD EPYC).", "a reference's energy against its size, by PBEsol in VASP (2 atoms): 89 s on 32 vCPUs (AMD EPYC).", "a reference's energy against its size, by RPBE in VASP (2 atoms): 108 s on 32 vCPUs (AMD EPYC).", "a relaxation by r²SCAN at the quick settings, in VASP, 10 runs (96 to 97 atoms): 1,445 to 10,583 s each on 32 vCPUs (AMD EPYC, Intel Xeon).", "the strained host, for its stiffness, by r²SCAN in VASP, 6 runs (2 atoms): 556 to 1,048 s each on 32 vCPUs (AMD EPYC).", "tests of the perfect cell for a distortion and a moment, by r²SCAN in VASP (96 atoms): 9,716 s on 32 vCPUs (AMD EPYC).", "a single point by r²SCAN at the final settings, and on a denser mesh with its density held, in VASP, 8 runs (96 to 97 atoms): 3,997 to 16,281 s each on 32 vCPUs (AMD EPYC, Intel Xeon).", "a search with the learned potential PET-MAD, 6 runs: 35 to 138 s each on 8 vCPUs (AMD EPYC, Intel Xeon).", "a single point by PBEsol at the final settings, in VASP, 7 runs (96 to 97 atoms): 813 to 2,828 s each on 32 vCPUs (AMD EPYC, Intel Xeon).", "a single point by RPBE at the final settings, in VASP, 7 runs (96 to 97 atoms): 623 to 3,856 s each on 32 vCPUs (AMD EPYC, Intel Xeon)."]}